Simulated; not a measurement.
{"formula": "Mn2Sn3O8", "space_group": "C2/m", "property": "dielectric response", "method": {"name": "r²SCAN+U (U = 1.7 eV on Mn) finite displacements for the vibrations and the Born charges, by forces and Berry phases, and HSE06 perturbation theory for the electronic permittivity, at 0 K, in its magnetic order", "program": "dft", "known_error": "In our tests of this method on magnetic insulators in which HSE06 gave a value, most of them with a U, the electronic permittivity was typically 5% from the measured one (12 crystals, whose mean errors reached 10%), and the static one typically 7% (15, many measured at room temperature, whose mean errors reached 21%)."}, "notes": ["Perturbation theory here doesn't take r²SCAN with spin, so the electronic permittivity is HSE06's, on the same structure.", "The indices and the reflectance, at normal incidence, hold well below the gap and above the vibrations, and the polarisability is by Clausius and Mossotti's relation. A single permittivity is a mean over directions, and the single index and the reflectance follow from the mean electronic permittivity. The principal indices are listed lowest first, and the birefringence is their spread.", "Tensors have x along a and y in the plane of a and b, and a Born tensor is that of the atom at its site's listed position, with a row for each direction of the field. An element's sites are numbered in the structure's order.", "The listed frequencies are harmonic, at Γ and transverse, with each degenerate set given once. Stability away from Γ wasn't calculated.", "The values leave out spin–orbit coupling.", "The remaining notes are on the crystal's structure and ground state.", "In our tests on oxides of divalent Mn or Ni, the gap in r²SCAN with a U was mostly too narrow, by up to 1.8 eV.", "r²SCAN+U can choose the wrong magnetic order, or give one to a crystal that really has none."], "caution": "Some of these results are doubtful; see the notes after them.", "values": {"static_permittivity": 9.79, "electronic_permittivity": 3.63, "ionic_permittivity": 6.16, "refractive_index": 1.9, "principal_refractive_indices": [1.825, 1.941, 1.945], "birefringence": 0.12, "reflectance_below_the_gap": 0.097, "electronic_polarisability_Å3_per_formula_unit": 18.8, "static_permittivity_tensor": [[9.23, 0, 1.14], [0, 9.9, 0], [1.14, 0, 10.2]], "electronic_permittivity_tensor": [[3.36, 0, -0.11], [0, 3.78, 0], [-0.11, 0, 3.74]], "born_charges_e": [{"site": "Mn", "mean": 2.4, "tensor": [[2.72, 0, 0.03], [0, 2.37, 0], [0.11, 0, 2.1]]}, {"site": "Sn1", "mean": 3.73, "tensor": [[3.3, 0, -0.97], [0, 3.68, 0], [-0.67, 0, 4.2]]}, {"site": "Sn2", "mean": 3.78, "tensor": [[2.64, 0, 0.17], [0, 4.48, 0], [-0.12, 0, 4.22]]}, {"site": "O1", "mean": -1.99, "tensor": [[-1.42, 0, 0.07], [0, -2.18, 0], [0.24, 0, -2.37]]}, {"site": "O2", "mean": -1.96, "tensor": [[-1.86, 0, 0.59], [0, -2.26, 0], [0.56, 0, -1.77]]}, {"site": "O3", "mean": -2.04, "tensor": [[-1.87, -0.16, -0.19], [-0.22, -2.13, 0.07], [-0.23, 0.02, -2.14]]}], "infrared_active_frequencies_cm-1": [138, 141, 164, 194, 212, 282, 303, 307, 367, 406, 412, 451, 465, 506, 526, 562, 587, 595], "permittivity_that_each_adds": [0.16, 0.11, 0.79, 0.1, 0.69, 0.13, 0.58, 0.4, 0.5, 0.55, 0.61, 0.67, 0.56, 0.0, 0.03, 0.14, 0.02, 0.11], "other_optical_frequencies_cm-1": [117, 135, 169, 193, 224, 236, 262, 312, 374, 391, 418, 460, 476, 503, 570, 570, 601, 656], "highest_polar_longitudinal_frequency_cm-1": 678}, "structure": {"cell": {"a": 10.344, "b": 6.214, "c": 5.384, "beta": 102.25}, "sites": [["Mn", "4i", 0.2951, 0, 0.9089], ["Sn", "2a", 0, 0, 0], ["Sn", "4h", 0, 0.257, 0.5], ["O", "4i", 0.1016, 0, 0.3716], ["O", "4i", 0.3953, 0, 0.6162], ["O", "8j", 0.1187, 0.2252, 0.8676]], "relaxed_in": "r²SCAN+U (U = 1.7 eV on Mn)", "starting_structure": "a calculated one from the Alexandria database"}, "ground_state": {"method": "r²SCAN+U", "program": "dft", "energy_above_hull_meV_per_atom": 57, "magnetic_order": "antiferromagnetic"}, "notes_on_the_results": {"notes": ["Of the 6.16 that the ions add to the mean permittivity, 0.79 comes from the vibration at 164 cm⁻¹ (kinetic energy 70% Mn and 23% Sn), 0.69 from that at 212 cm⁻¹ (60% Mn, 21% O and 19% Sn) and 0.67 from that at 451 cm⁻¹ (89% O and 11% Sn). The lowest vibration that adds 0.1 or more is at 138 cm⁻¹ (84% Sn), and adds 0.16. The polar vibrations' mean frequency, weighted by what each adds and taken over inverse squares, is 260 cm⁻¹.", "The lowest optical vibration's kinetic energy is 83% Sn and 11% Mn, and the highest one's 97% O.", "Where the gap without exact exchange is narrow or closed, as it is here, HSE06's electronic permittivity can be far off.", "The structure's symmetry forbids piezoelectricity.", "For comparison, the crystal was relaxed again and calculated wholly in PBEsol, with a U of 3.9 eV on Mn. Its volume there is 0.3% larger. Its gap on the k-mesh is then 0.86 eV. That gives a mean electronic permittivity of 4.21 and a static one of 10.7, with the lowest vibration at 113 cm⁻¹. That relaxation, and any run in PBEsol with phonons or Berry phases, count in this record's times, but not in its values."]}, "run_times": {"this_property": ["r²SCAN+U finite-difference Γ-point phonons with their ground state (26 atoms, 75 k-points, spin-polarised): 5.8 min on 16 vCPUs (AMD EPYC).", "r²SCAN+U single point with Berry-phase polarisation, 24 runs (26 atoms, 144 k-points, spin-polarised): 15 s to 2.1 min each on 16 vCPUs, summing to 20 min.", "HSE06 single point (26 atoms, 24 k-points, spin-polarised): 35 s on 16 vCPUs (AMD EPYC).", "HSE06 DFPT permittivity and Born charges with their ground state (26 atoms, 24 k-points, spin-polarised): 39 min on 32 vCPUs (AMD EPYC).", "PBEsol+U single point, 2 runs (26 atoms, spin-polarised): 26 s (36 k-points) and 26 s (108 k-points) on 4 vCPUs.", "PBEsol+U single point (26 atoms, 128 k-points, spin-polarised): 18 s on 16 vCPUs (Intel Xeon).", "PBEsol+U relaxation (26 atoms, 64 k-points, spin-polarised, 5 steps): 47 s on 4 vCPUs (Intel Xeon 6975P-C).", "PBEsol+U single point with band energies, 2 runs (26 atoms, 108 k-points, spin-polarised): 26 s (bands at 11 k-points) and 2.4 min (bands at 122 k-points) on 4 vCPUs.", "PBEsol+U DFPT Γ-point phonons, permittivity and Born charges with their ground state (26 atoms, 75 k-points, 144-point k-mesh for the density and further k-points of its own for the field's response, spin-polarised): 4.5 min on 16 vCPUs (AMD EPYC).", "Together these used 29 vCPU-hours."]}}